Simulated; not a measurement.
{"material": "ScSe on 4H-SiC(0001)", "family": "contacts to silicon carbide", "design": {"semiconductor": "4H-SiC", "face": "(0001)", "contact": "ScSe"}, "name": "ScSe on 4H-SiC(0001)", "semiconductor": "4H-SiC", "semiconductor_face": "(0001)", "contact": "ScSe", "contact_structure": "relaxed from COD 1537916", "contact_space_group": "Fm-3m", "spin": "none, so any magnetic order is left out", "terminating_element": null, "segregated_element": null, "method": "Periodic cells of alternating semiconductor and contact, each with two interfaces and its own orientation of the contact, which takes the strain. The learned potential PET-MAD chose each cell's endings and arrangement. Our DFT code then relaxed all but the semiconductor's middle in r²SCAN (PAW, 480 eV). A barrier joins r²SCAN's Fermi level to the bulk's HSE06 band edges through the electrostatic potential in that middle, with spin–orbit coupling in the valence edge. It is the named face's, and the interface energy is the mean of that face's and the opposite one's. The interface energy is against the bulk semiconductor and the strained contact, whose strain energy is the learned potential's, at the chemical potentials given, which are in the middle of any range that is left free, and against the pure element for any added atoms. That with no reservoir has each cell at the potentials that favour it least, of those that the two crystals allow. A relaxation has settled once its forces are under 0.12 eV/Å and the next step promises under 0.03 eV, or once they are under 0.35 eV/Å and two steps have gained under 0.03 eV.", "check_against_measurements": {"summary": "This method failed its comparison with measurements on such contacts. Against 8 published barriers of cleanly laid or reacted contacts on bare 6H-SiC, it was 0.39 eV off (root mean square), and 0.18 eV too high on average. Seven more, on oxygen-covered 3C-SiC, were 0.71 eV too low. Over all 15, the difference between two contacts was 0.51 eV off, which is worse than the 0.41 eV of predicting none, and had the right sign in only 12 of 23 pairs that differ by 0.2 eV or more. Most compounds, and interface energies, are unchecked. The calculated gaps are 0.11 to 0.14 eV under the measured ones in Hara's thesis (Kyoto University). So these values are this method's, and aren't known to be a real contact's.", "properties": {}}, "notes": ["on this polar face the barrier is rough, as the potential's slope in the semiconductor's middle is followed in a straight line to the face", "every interface is clean and at 0 K; the search lets the outer 3 to 4 Å of each crystal mix, which for a reactive metal can take up most or all of the contact, as that may be only 11 Å thick", "the search is short and can miss the lowest arrangement, and the barriers have no image lowering or band bending", "the k-mesh is shifted to leave out the zone's centre, so states at a band's very edge aren't sampled; a negative barrier means that the Fermi level lies in the band, and its size is rough", "VASP supplied the band edges' small steps from the k-mesh to the true extrema, and the spin–orbit shift", "the search could add or remove outer atoms, so the element that meets the contact needn't be the one that usually ends this face"], "electron_barrier_eV": 1.37, "hole_barrier_eV": 1.76, "hse06_band_gap_eV": 3.14, "interface_energy_J_per_m2": 1.33, "interface_energy_with_no_reservoir_J_per_m2": 1.4, "values_are": "means over the cells", "cells_without_a_result": 0, "barrier_standard_error_eV": 0.15, "barrier_standard_error_is": "from these cells' scatter", "chemical_potentials_against_the_elements_eV": {"Si": -0.36, "C": -0.36, "Sc": -1.82, "Se": -1.82}, "cells": [{"contact_face": "(100)", "contact_strains_percent": [1.4, -2.4], "area_angstrom2": 73.7, "formula": "C81Sc30Se30Si81", "electron_barrier_eV": 1.54, "hole_barrier_eV": 1.59, "interface_energy_J_per_m2": 1.39, "rough_electron_barrier_at_the_opposite_face_eV": 2.14, "k_mesh": [6, 2, 1], "largest_force_eV_per_angstrom": 0.104, "relaxation_settled": true, "thickest_mixed_layer_angstrom": 0.0, "contact_atoms": 60, "contact_atoms_over_3.6_angstrom_from_the_semiconductors": 40, "structure_from_the_learned_potential": {"lattice_angstrom": [[0.0, 5.327, 0.0], [-13.841, -2.664, 0.0], [2.398, -0.902, 40.685]], "species": ["Se", "Se", "Se", "Se", "Se", "Sc", "Sc", "Sc", "Sc", "Sc", "Se", "Se", "Se", "Se", "Se", "Sc", "Sc", "Sc", "Sc", "Sc", "C", "C", "C", "C", "C", "C", "C", "C", "C", "Si", "Si", "Si", "Si", "Si", "Si", "Si", "Si", "Si", "C", "C", "C", "C", "C", "C", "C", "C", "C", "Si", "Si", "Si", "Si", "Si", "Si", "Si", "Si", "Si", "C", "C", "C", "C", "C", "C", "C", "C", "C", "Si", "Si", "Si", "Si", "Si", "Si", "Si", "Si", "Si", "C", "C", "C", "C", "C", "C", "C", "C", "C", "Si", "Si", "Si", "Si", "Si", "Si", "Si", "Si", "Si", "C", "C", "C", "C", "C", "C", "C", "C", "C", "Si", "Si", "Si", "Si", "Si", "Si", "Si", "Si", "Si", "C", "C", "C", "C", "C", "C", "C", "C", "C", "Si", "Si", "Si", "Si", "Si", "Si", "Si", "Si", "Si", "C", "C", "C", "C", "C", "C", "C", "C", "C", "Si", "Si", "Si", "Si", "Si", "Si", "Si", "Si", "Si", "C", "C", "C", "C", "C", "C", "C", "C", "C", "Si", "Si", "Si", "Si", "Si", "Si", "Si", "Si", "Si", "C", "C", "C", "C", "C", "C", "C", "C", "C", "Si", "Si", "Si", "Si", "Si", "Si", "Si", "Si", "Si", "Sc", "Sc", "Sc", "Sc", "Sc", "Se", "Se", "Se", "Se", "Se", "Sc", "Sc", "Sc", "Sc", "Se", "Se", "Se", "Se", "Sc", "Se", "Sc", "Sc", "Sc", "Sc", "Sc", "Se", "Se", "Se", "Se", "Se", "Sc", "Sc", "Sc", "Sc", "Sc", "Se", "Se", "Se", "Se", "Se"], "cartesian_positions_angstrom": [[-12.184, -1.456, -16.111], [-6.641, 3.865, -16.092], [-1.1, 3.856, -16.082], [-3.869, 1.19, -16.066], [-9.405, 1.207, -16.081], [-12.179, 1.213, -16.017], [-3.868, 3.856, -15.986], [-6.625, 1.205, -15.984], [-1.103, 1.192, -15.968], [-9.421, -1.457, -15.924], [-12.144, 1.145, -13.379], [-6.624, 1.126, -13.348], [-3.75, 3.797, -13.335], [-9.471, -1.42, -13.326], [-1.132, 1.17, -13.327], [-9.385, 1.277, -12.272], [-0.899, 3.832, -12.25], [-3.968, 1.071, -12.19], [-12.208, -1.689, -11.999], [-6.302, 3.619, -11.968], [-13.815, 2.618, -10.477], [-4.667, 2.608, -10.463], [-10.765, 2.643, -10.457], [-7.704, 2.673, -10.431], [-12.318, -0.101, -10.401], [-6.117, -0.086, -10.406], [-3.072, 0.067, -10.391], [-1.55, 2.75, -10.385], [-9.229, 0.098, -10.367], [-12.296, 1.687, -9.829], [-6.18, 1.696, -9.807], [-0.046, 1.759, -9.809], [-4.574, 4.411, -9.792], [-10.723, -0.878, -9.796], [-7.733, -0.856, -9.791], [-3.059, 1.842, -9.76], [-1.553, 4.508, -9.74], [-9.227, 1.836, -9.705], [-12.302, 1.758, -7.9], [-6.16, 1.761, -7.888], [-0.012, 1.762, -7.888], [-4.603, 4.424, -7.878], [-10.761, -0.896, -7.878], [-7.691, -0.888, -7.875], [-3.082, 1.791, -7.861], [-1.536, 4.457, -7.849], [-9.23, 1.794, -7.828], [-12.306, -1.789, -7.276], [-6.151, 3.542, -7.267], [-13.837, 0.88, -7.261], [-4.618, 0.882, -7.261], [-10.772, 0.881, -7.25], [-7.689, 0.884, -7.24], [-1.541, 0.898, -7.234], [-3.073, 3.558, -7.232], [-9.227, -1.762, -7.228], [-1.54, 0.892, -5.341], [-12.304, -1.78, -5.364], [-13.839, 0.885, -5.356], [-9.226, -1.771, -5.337], [-10.768, 0.885, -5.349], [-6.15, 3.549, -5.359], [-7.688, 0.886, -5.344], [-3.074, 3.554, -5.34], [-4.615, 0.886, -5.356], [-13.838, -0.889, -4.732], [-10.77, -0.89, -4.729], [-12.304, 1.775, -4.733], [-7.686, -0.889, -4.726], [-9.229, 1.774, -4.728], [-4.616, 4.439, -4.73], [-6.15, 1.776, -4.731], [-1.534, 4.44, -4.728], [-3.079, 1.776, -4.726], [-13.841, -0.888, -2.836], [-10.765, -0.888, -2.836], [-12.303, 1.776, -2.836], [-7.69, -0.888, -2.836], [-9.227, 1.776, -2.836], [-4.614, 4.44, -2.836], [-6.152, 1.776, -2.836], [-1.538, 4.44, -2.836], [-3.076, 1.776, -2.836], [-12.303, 0.0, -2.205], [-9.227, 0.0, -2.205], [-10.765, 2.664, -2.205], [-6.152, 0.0, -2.205], [-7.69, 2.664, -2.205], [-3.076, 0.0, -2.205], [-4.614, 2.664, -2.205], [0.0, 0.0, -2.205], [-1.538, 2.664, -2.205], [-12.303, 0.0, -0.312], [-9.227, 0.0, -0.312], [-10.765, 2.664, -0.312], [-6.152, 0.0, -0.312], [-7.69, 2.664, -0.312], [-3.076, 0.0, -0.312], [-4.614, 2.664, -0.312], [0.0, 0.0, -0.312], [-1.538, 2.664, -0.312], [-13.841, -0.888, 0.312], [-10.765, -0.888, 0.312], [-12.303, 1.776, 0.312], [-7.69, -0.888, 0.312], [-9.227, 1.776, 0.312], [-4.614, 4.44, 0.312], [-6.152, 1.776, 0.312], [-1.538, 4.44, 0.312], [-3.076, 1.776, 0.312], [-13.841, -0.888, 2.199], [-10.765, -0.888, 2.199], [-12.303, 1.776, 2.199], [-7.69, -0.888, 2.199], [-9.227, 1.776, 2.199], [-4.614, 4.44, 2.199], [-6.152, 1.776, 2.199], [-1.538, 4.44, 2.199], [-3.076, 1.776, 2.199], [-1.538, 0.888, 2.83], [-12.303, -1.776, 2.83], [-13.841, 0.888, 2.83], [-9.227, -1.776, 2.83], [-10.765, 0.888, 2.83], [-6.152, 3.552, 2.83], [-7.69, 0.888, 2.83], [-3.076, 3.552, 2.83], [-4.614, 0.888, 2.83], [-1.537, 0.889, 4.728], [-12.303, -1.775, 4.727], [-13.84, 0.888, 4.726], [-9.228, -1.775, 4.728], [-10.763, 0.889, 4.727], [-6.153, 3.554, 4.726], [-7.688, 0.89, 4.728], [-3.076, 3.553, 4.725], [-4.613, 0.89, 4.726], [-13.84, -0.886, 5.351], [-10.766, -0.886, 5.352], [-12.301, 1.777, 5.35], [-7.691, -0.887, 5.352], [-9.225, 1.776, 5.352], [-4.615, 4.441, 5.348], [-6.149, 1.778, 5.351], [-1.537, 4.438, 5.348], [-3.075, 1.778, 5.349], [-4.618, 4.445, 7.235], [-12.299, 1.781, 7.238], [-3.073, 1.78, 7.239], [-6.145, 1.781, 7.243], [-1.538, 4.433, 7.238], [-13.842, -0.884, 7.242], [-10.769, -0.883, 7.245], [-9.221, 1.775, 7.246], [-7.696, -0.887, 7.245], [-3.078, 0.002, 7.857], [-13.841, 2.664, 7.863], [-10.759, 2.667, 7.873], [-6.158, 0.004, 7.873], [-7.681, 2.665, 7.873], [-4.606, 2.673, 7.877], [-12.308, 0.009, 7.879], [-9.234, 0.001, 7.878], [-1.537, 2.659, 7.881], [-3.081, 0.001, 9.742], [-0.008, 5.327, 9.751], [-10.747, 2.674, 9.767], [-6.177, 0.013, 9.769], [-4.595, 2.689, 9.776], [-12.322, 0.026, 9.778], [-7.674, 2.663, 9.776], [-9.246, -0.004, 9.787], [-1.538, 2.64, 9.795], [-1.55, 4.429, 10.393], [-9.206, 1.776, 10.419], [-6.108, 1.782, 10.423], [-10.814, -0.887, 10.425], [-4.632, -0.854, 10.431], [-12.295, 1.811, 10.433], [-7.709, -0.892, 10.426], [-3.091, 1.753, 10.436], [-13.823, -0.91, 10.437], [-1.495, 2.83, 12.688], [-9.618, 0.177, 12.708], [-7.19, 2.857, 12.742], [-4.173, 0.342, 12.936], [-12.595, -2.283, 12.951], [-6.972, 0.236, 13.728], [-12.555, 0.335, 13.731], [-4.252, 2.978, 13.731], [-9.831, 2.896, 13.736], [-1.469, 0.235, 13.776], [-12.558, 0.293, 16.407], [-4.241, 2.954, 16.406], [-7.02, 0.284, 16.422], [-9.779, 2.95, 16.427], [-4.248, 0.29, 16.408], [-12.552, -2.371, 16.412], [-7.016, 2.946, 16.41], [-9.786, 0.284, 16.405], [-1.478, 0.29, 16.466], [-1.481, 2.952, 16.431], [-9.775, 0.285, 19.162], [-7.015, 2.949, 19.174], [-1.474, 2.949, 19.184], [-12.55, -2.374, 19.175], [-4.242, 0.289, 19.173], [-7.011, 0.286, 19.137], [-4.248, 2.952, 19.135], [-12.548, 0.29, 19.137], [-9.783, 2.949, 19.135], [-1.477, 0.286, 19.165], [-9.781, 2.956, 21.832], [-7.008, 0.298, 21.84], [-1.476, 0.288, 21.867], [-12.54, 0.291, 21.846], [-4.234, 2.954, 21.84], [-7.009, 2.961, 21.926], [-4.245, 0.291, 21.915], [-12.55, -2.373, 21.92], [-9.776, 0.293, 21.899], [-1.47, 2.952, 21.924]]}, "structure_relaxed_in_r2scan": {"lattice_angstrom": [[0.0, 5.327, 0.0], [-13.841, -2.664, 0.0], [2.422, -0.933, 40.795]], "species": ["Se", "Se", "Se", "Se", "Se", "Sc", "Sc", "Sc", "Sc", "Sc", "Se", "Se", "Se", "Se", "Se", "Sc", "Sc", "Sc", "Sc", "Sc", "C", "C", "C", "C", "C", "C", "C", "C", "C", "Si", "Si", "Si", "Si", "Si", "Si", "Si", "Si", "Si", "C", "C", "C", "C", "C", "C", "C", "C", "C", "Si", "Si", "Si", "Si", "Si", "Si", "Si", "Si", "Si", "C", "C", "C", "C", "C", "C", "C", "C", "C", "Si", "Si", "Si", "Si", "Si", "Si", "Si", "Si", "Si", "C", "C", "C", "C", "C", "C", "C", "C", "C", "Si", "Si", "Si", "Si", "Si", "Si", "Si", "Si", "Si", "C", "C", "C", "C", "C", "C", "C", "C", "C", "Si", "Si", "Si", "Si", "Si", "Si", "Si", "Si", "Si", "C", "C", "C", "C", "C", "C", "C", "C", "C", "Si", "Si", "Si", "Si", "Si", "Si", "Si", "Si", "Si", "C", "C", "C", "C", "C", "C", "C", "C", "C", "Si", "Si", "Si", "Si", "Si", "Si", "Si", "Si", "Si", "C", "C", "C", "C", "C", "C", "C", "C", "C", "Si", "Si", "Si", "Si", "Si", "Si", "Si", "Si", "Si", "C", "C", "C", "C", "C", "C", "C", "C", "C", "Si", "Si", "Si", "Si", "Si", "Si", "Si", "Si", "Si", "Sc", "Sc", "Sc", "Sc", "Sc", "Se", "Se", "Se", "Se", "Se", "Sc", "Sc", "Sc", "Sc", "Se", "Se", "Se", "Se", "Sc", "Se", "Sc", "Sc", "Sc", "Sc", "Sc", "Se", "Se", "Se", "Se", "Se", "Sc", "Sc", "Sc", "Sc", "Sc", "Se", "Se", "Se", "Se", "Se"], "cartesian_positions_angstrom": [[-12.214, -1.434, -16.233], [-6.676, 3.891, -16.211], [-1.137, 3.886, -16.208], [-3.902, 1.22, -16.209], [-9.441, 1.235, -16.21], [-12.219, 1.232, -15.985], [-3.906, 3.883, -15.995], [-6.658, 1.23, -15.981], [-1.135, 1.221, -15.958], [-9.451, -1.429, -15.907], [-12.208, 1.173, -13.42], [-6.657, 1.166, -13.405], [-3.78, 3.822, -13.391], [-9.506, -1.375, -13.371], [-1.188, 1.211, -13.371], [-9.384, 1.3, -12.259], [-0.998, 3.877, -12.247], [-3.993, 1.07, -12.155], [-12.236, -1.696, -11.931], [-6.271, 3.602, -11.908], [-13.823, 2.63, -10.475], [-4.659, 2.621, -10.463], [-10.76, 2.647, -10.458], [-7.707, 2.67, -10.433], [-12.316, -0.079, -10.405], [-6.108, -0.063, -10.421], [-3.06, 0.061, -10.398], [-1.548, 2.754, -10.38], [-9.229, 0.096, -10.37], [-12.295, 1.698, -9.817], [-6.177, 1.708, -9.793], [-0.044, 1.778, -9.798], [-4.567, 4.425, -9.784], [-10.722, -0.867, -9.789], [-7.738, -0.85, -9.79], [-3.046, 1.844, -9.754], [-1.547, 4.508, -9.721], [-9.227, 1.833, -9.696], [-12.301, 1.766, -7.9], [-6.155, 1.762, -7.889], [-0.014, 1.764, -7.885], [-4.603, 4.424, -7.881], [-10.755, -0.892, -7.879], [-7.69, -0.881, -7.881], [-3.079, 1.794, -7.866], [-1.534, 4.459, -7.847], [-9.23, 1.795, -7.833], [-12.303, -1.782, -7.272], [-6.154, 3.545, -7.265], [-13.834, 0.883, -7.258], [-4.614, 0.883, -7.259], [-10.773, 0.886, -7.247], [-7.688, 0.89, -7.24], [-1.54, 0.899, -7.228], [-3.073, 3.56, -7.229], [-9.225, -1.764, -7.227], [-1.538, 0.89, -5.338], [-12.304, -1.774, -5.362], [-13.837, 0.89, -5.356], [-9.226, -1.772, -5.337], [-10.77, 0.887, -5.349], [-6.151, 3.553, -5.359], [-7.688, 0.887, -5.346], [-3.075, 3.55, -5.339], [-4.616, 0.888, -5.356], [-13.839, -0.884, -4.729], [-10.767, -0.888, -4.727], [-12.303, 1.781, -4.73], [-7.688, -0.887, -4.725], [-9.229, 1.775, -4.727], [-4.614, 4.441, -4.728], [-6.152, 1.778, -4.729], [-1.536, 4.438, -4.726], [-3.077, 1.774, -4.724], [-13.841, -0.888, -2.836], [-10.765, -0.888, -2.836], [-12.303, 1.776, -2.836], [-7.69, -0.888, -2.836], [-9.227, 1.776, -2.836], [-4.614, 4.44, -2.836], [-6.152, 1.776, -2.836], [-1.538, 4.44, -2.836], [-3.076, 1.776, -2.836], [-12.303, 0.0, -2.205], [-9.227, 0.0, -2.205], [-10.765, 2.664, -2.205], [-6.152, 0.0, -2.205], [-7.69, 2.664, -2.205], [-3.076, 0.0, -2.205], [-4.614, 2.664, -2.205], [0.0, 0.0, -2.205], [-1.538, 2.664, -2.205], [-12.303, 0.0, -0.312], [-9.227, 0.0, -0.312], [-10.765, 2.664, -0.312], [-6.152, 0.0, -0.312], [-7.69, 2.664, -0.312], [-3.076, 0.0, -0.312], [-4.614, 2.664, -0.312], [0.0, 0.0, -0.312], [-1.538, 2.664, -0.312], [-13.841, -0.888, 0.312], [-10.765, -0.888, 0.312], [-12.303, 1.776, 0.312], [-7.69, -0.888, 0.312], [-9.227, 1.776, 0.312], [-4.614, 4.44, 0.312], [-6.152, 1.776, 0.312], [-1.538, 4.44, 0.312], [-3.076, 1.776, 0.312], [-13.841, -0.888, 2.199], [-10.765, -0.888, 2.199], [-12.303, 1.776, 2.199], [-7.69, -0.888, 2.199], [-9.227, 1.776, 2.199], [-4.614, 4.44, 2.199], [-6.152, 1.776, 2.199], [-1.538, 4.44, 2.199], [-3.076, 1.776, 2.199], [-1.538, 0.888, 2.83], [-12.303, -1.776, 2.83], [-13.841, 0.888, 2.83], [-9.227, -1.776, 2.83], [-10.765, 0.888, 2.83], [-6.152, 3.552, 2.83], [-7.69, 0.888, 2.83], [-3.076, 3.552, 2.83], [-4.614, 0.888, 2.83], [-1.539, 0.884, 4.727], [-12.305, -1.77, 4.726], [-13.835, 0.888, 4.725], [-9.229, -1.778, 4.728], [-10.763, 0.888, 4.726], [-6.155, 3.55, 4.726], [-7.687, 0.888, 4.727], [-3.08, 3.553, 4.724], [-4.609, 0.89, 4.726], [-13.845, -0.886, 5.348], [-10.766, -0.886, 5.348], [-12.299, 1.781, 5.345], [-7.693, -0.889, 5.347], [-9.223, 1.773, 5.348], [-4.618, 4.442, 5.344], [-6.148, 1.776, 5.347], [-1.537, 4.431, 5.342], [-3.072, 1.779, 5.348], [-4.618, 4.445, 7.23], [-12.299, 1.777, 7.232], [-3.074, 1.775, 7.242], [-6.142, 1.777, 7.237], [-1.535, 4.422, 7.234], [-13.841, -0.885, 7.242], [-10.767, -0.887, 7.239], [-9.215, 1.774, 7.245], [-7.703, -0.894, 7.244], [-3.074, -0.006, 7.85], [-13.839, 2.661, 7.851], [-10.757, 2.663, 7.86], [-6.162, -0.001, 7.858], [-7.671, 2.659, 7.869], [-4.607, 2.675, 7.872], [-12.305, 0.008, 7.874], [-9.24, -0.002, 7.872], [-1.537, 2.65, 7.88], [-3.083, -0.015, 9.739], [0.005, 5.315, 9.737], [-10.74, 2.66, 9.741], [-6.178, -0.002, 9.739], [-4.599, 2.682, 9.757], [-12.312, 0.021, 9.76], [-7.655, 2.657, 9.794], [-9.26, -0.008, 9.8], [-1.535, 2.623, 9.826], [-1.539, 4.438, 10.317], [-9.205, 1.787, 10.381], [-6.08, 1.747, 10.424], [-10.836, -0.92, 10.428], [-4.642, -0.866, 10.45], [-12.282, 1.802, 10.456], [-7.707, -0.879, 10.387], [-3.116, 1.737, 10.428], [-13.793, -0.927, 10.43], [-1.509, 2.809, 12.551], [-9.643, 0.196, 12.61], [-7.192, 2.878, 12.629], [-4.259, 0.383, 12.877], [-12.56, -2.266, 12.897], [-7.014, 0.244, 13.679], [-12.557, 0.357, 13.7], [-4.268, 3.013, 13.696], [-9.814, 2.898, 13.679], [-1.49, 0.203, 13.65], [-12.561, 0.31, 16.342], [-4.256, 2.972, 16.344], [-7.027, 0.294, 16.371], [-9.79, 2.956, 16.372], [-4.254, 0.307, 16.383], [-12.562, -2.355, 16.383], [-7.026, 2.956, 16.398], [-9.791, 0.291, 16.4], [-1.488, 0.292, 16.354], [-1.488, 2.956, 16.416], [-9.781, 0.293, 19.193], [-7.032, 2.958, 19.194], [-1.488, 2.954, 19.204], [-12.563, -2.366, 19.202], [-4.251, 0.297, 19.201], [-7.018, 0.294, 19.098], [-4.259, 2.961, 19.094], [-12.557, 0.297, 19.093], [-9.795, 2.956, 19.095], [-1.486, 0.292, 19.091], [-9.792, 2.958, 21.791], [-7.019, 0.298, 21.795], [-1.489, 0.291, 21.8], [-12.555, 0.292, 21.8], [-4.249, 2.956, 21.802], [-7.02, 2.961, 21.954], [-4.253, 0.293, 21.947], [-12.56, -2.372, 21.95], [-9.788, 0.294, 21.94], [-1.483, 2.955, 21.948]]}}, {"contact_face": "(100)", "contact_strains_percent": [-2.4, -6.1], "area_angstrom2": 41.0, "formula": "C45Sc15Se15Si45", "electron_barrier_eV": 1.63, "hole_barrier_eV": 1.5, "interface_energy_J_per_m2": 0.97, "rough_electron_barrier_at_the_opposite_face_eV": 2.01, "k_mesh": [6, 4, 1], "largest_force_eV_per_angstrom": 0.085, "relaxation_settled": true, "thickest_mixed_layer_angstrom": 0.0, "contact_atoms": 30, "contact_atoms_over_3.6_angstrom_from_the_semiconductors": 21, "structure_from_the_learned_potential": {"lattice_angstrom": [[0.0, 5.327, 0.0], [-7.689, -2.664, 0.0], [-1.519, 1.751, 38.35]], "species": ["Se", "Se", "Se", "Sc", "Sc", "Sc", "Se", "Se", "Se", "Sc", "Sc", "Sc", "C", "C", "C", "C", "C", "Si", "Si", "Si", "Si", "Si", "C", "C", "C", "C", "C", "Si", "Si", "Si", "Si", "Si", "C", "C", "C", "C", "C", "Si", "Si", "Si", "Si", "Si", "C", "C", "C", "C", "C", "Si", "Si", "Si", "Si", "Si", "C", "C", "C", "C", "C", "Si", "Si", "Si", "Si", "Si", "C", "C", "C", "C", "C", "Si", "Si", "Si", "Si", "Si", "C", "C", "C", "C", "C", "Si", "Si", "Si", "Si", "Si", "C", "C", "C", "C", "C", "Si", "Si", "Si", "Si", "Si", "C", "C", "C", "C", "C", "Si", "Si", "Si", "Si", "Si", "Sc", "Sc", "Sc", "Se", "Se", "Se", "Sc", "Se", "Se", "Se", "Sc", "Sc", "Se", "Se", "Se", "Sc", "Sc", "Sc"], "cartesian_positions_angstrom": [[-4.622, 1.239, -16.375], [-2.05, 3.888, -16.36], [-7.195, -1.439, -16.36], [-4.621, -1.42, -16.126], [-2.063, 1.223, -15.998], [-7.18, 1.224, -15.996], [-4.619, -1.479, -13.469], [-2.028, 1.198, -13.353], [-7.21, 1.2, -13.351], [-7.094, -1.47, -12.234], [-2.145, 3.854, -12.234], [-4.618, 0.972, -11.99], [-3.1, -0.046, -10.468], [-6.134, -0.045, -10.468], [-4.616, 2.57, -10.421], [-0.024, 0.081, -10.385], [-1.52, 2.743, -10.385], [-4.617, -0.978, -9.809], [-3.031, 1.764, -9.804], [-6.202, 1.764, -9.803], [-1.524, 4.509, -9.724], [-0.02, 1.845, -9.723], [-4.614, -0.908, -7.896], [-3.07, 1.763, -7.891], [-6.161, 1.764, -7.891], [-1.543, 4.456, -7.844], [-7.687, -0.871, -7.844], [-4.615, 0.875, -7.274], [-6.149, -1.784, -7.253], [-3.08, 3.542, -7.253], [-1.539, 0.899, -7.227], [-7.691, 0.899, -7.226], [-1.539, 0.892, -5.339], [-6.151, -1.779, -5.354], [-7.689, 0.892, -5.339], [-3.077, 3.549, -5.354], [-4.614, 0.884, -5.365], [-7.688, -0.888, -4.724], [-4.614, -0.889, -4.732], [-6.148, 1.775, -4.728], [-1.54, 4.44, -4.724], [-3.08, 1.775, -4.728], [-7.69, -0.888, -2.836], [-4.614, -0.888, -2.836], [-6.152, 1.776, -2.836], [-1.538, 4.44, -2.836], [-3.076, 1.776, -2.836], [-6.152, 0.0, -2.205], [-3.076, 0.0, -2.205], [-4.614, 2.664, -2.205], [0.0, 0.0, -2.205], [-1.538, 2.664, -2.205], [-6.152, 0.0, -0.312], [-3.076, 0.0, -0.312], [-4.614, 2.664, -0.312], [0.0, 0.0, -0.312], [-1.538, 2.664, -0.312], [-7.69, -0.888, 0.312], [-4.614, -0.888, 0.312], [-6.152, 1.776, 0.312], [-1.538, 4.44, 0.312], [-3.076, 1.776, 0.312], [-7.69, -0.888, 2.199], [-4.614, -0.888, 2.199], [-6.152, 1.776, 2.199], [-1.538, 4.44, 2.199], [-3.076, 1.776, 2.199], [-1.538, 0.888, 2.83], [-6.152, -1.776, 2.83], [-7.69, 0.888, 2.83], [-3.076, 3.552, 2.83], [-4.614, 0.888, 2.83], [-1.537, 0.889, 4.728], [-6.151, -1.774, 4.725], [-7.691, 0.89, 4.727], [-3.076, 3.552, 4.728], [-4.611, 0.891, 4.727], [-7.69, -0.886, 5.349], [-4.613, -0.885, 5.349], [-6.151, 1.778, 5.348], [-1.54, 4.44, 5.354], [-3.073, 1.776, 5.354], [-6.151, 1.784, 7.234], [-4.614, -0.885, 7.238], [-7.689, -0.885, 7.238], [-1.542, 4.438, 7.248], [-3.07, 1.774, 7.248], [-6.151, 0.009, 7.863], [-7.692, 2.666, 7.869], [-4.61, 2.666, 7.868], [-3.082, -0.002, 7.881], [-1.531, 2.662, 7.882], [-6.154, 0.024, 9.747], [-4.604, 2.669, 9.76], [-0.015, 5.331, 9.761], [-3.092, -0.008, 9.792], [-1.527, 2.655, 9.794], [-6.154, 1.795, 10.42], [-4.663, -0.896, 10.424], [-7.644, -0.898, 10.424], [-1.551, 4.437, 10.428], [-3.068, 1.774, 10.426], [-1.092, 2.884, 12.749], [-3.505, 0.212, 12.746], [-6.146, 3.085, 12.937], [-6.146, 0.351, 13.824], [-3.586, 2.939, 13.847], [-1.018, 0.276, 13.846], [-6.145, 0.315, 16.604], [-3.581, 0.311, 16.438], [-6.146, 2.978, 16.431], [-1.022, 2.975, 16.437], [-3.582, 2.976, 16.645], [-1.019, 0.312, 16.647], [-6.143, 0.314, 19.357], [-3.581, 2.975, 19.39], [-1.015, 0.311, 19.39], [-1.019, 2.975, 19.133], [-6.142, 2.978, 19.13], [-3.575, 0.311, 19.134]]}, "structure_relaxed_in_r2scan": {"lattice_angstrom": [[0.0, 5.327, 0.0], [-7.689, -2.664, 0.0], [-1.528, 1.73, 38.271]], "species": ["Se", "Se", "Se", "Sc", "Sc", "Sc", "Se", "Se", "Se", "Sc", "Sc", "Sc", "C", "C", "C", "C", "C", "Si", "Si", "Si", "Si", "Si", "C", "C", "C", "C", "C", "Si", "Si", "Si", "Si", "Si", "C", "C", "C", "C", "C", "Si", "Si", "Si", "Si", "Si", "C", "C", "C", "C", "C", "Si", "Si", "Si", "Si", "Si", "C", "C", "C", "C", "C", "Si", "Si", "Si", "Si", "Si", "C", "C", "C", "C", "C", "Si", "Si", "Si", "Si", "Si", "C", "C", "C", "C", "C", "Si", "Si", "Si", "Si", "Si", "C", "C", "C", "C", "C", "Si", "Si", "Si", "Si", "Si", "C", "C", "C", "C", "C", "Si", "Si", "Si", "Si", "Si", "Sc", "Sc", "Sc", "Se", "Se", "Se", "Sc", "Se", "Se", "Se", "Sc", "Sc", "Se", "Se", "Se", "Sc", "Sc", "Sc"], "cartesian_positions_angstrom": [[-4.62, 1.257, -16.288], [-2.053, 3.915, -16.264], [-7.186, -1.414, -16.261], [-4.62, -1.404, -16.093], [-2.058, 1.25, -16.028], [-7.181, 1.249, -16.022], [-4.621, -1.452, -13.47], [-2.036, 1.241, -13.384], [-7.205, 1.243, -13.381], [-7.134, -1.438, -12.243], [-2.11, 3.885, -12.242], [-4.616, 0.972, -11.942], [-3.09, -0.035, -10.461], [-6.138, -0.035, -10.46], [-4.613, 2.588, -10.412], [-0.021, 0.08, -10.382], [-1.517, 2.741, -10.384], [-4.614, -0.965, -9.803], [-3.028, 1.776, -9.796], [-6.2, 1.777, -9.796], [-1.519, 4.507, -9.72], [-0.019, 1.845, -9.718], [-4.612, -0.902, -7.893], [-3.067, 1.766, -7.885], [-6.164, 1.769, -7.885], [-1.54, 4.457, -7.843], [-7.686, -0.874, -7.842], [-4.616, 0.88, -7.27], [-6.145, -1.779, -7.25], [-3.079, 3.546, -7.251], [-1.539, 0.899, -7.226], [-7.69, 0.896, -7.226], [-1.537, 0.893, -5.336], [-6.149, -1.779, -5.35], [-7.691, 0.892, -5.337], [-3.077, 3.55, -5.351], [-4.614, 0.886, -5.36], [-7.686, -0.887, -4.724], [-4.613, -0.888, -4.73], [-6.149, 1.775, -4.727], [-1.541, 4.441, -4.724], [-3.079, 1.776, -4.727], [-7.69, -0.888, -2.836], [-4.614, -0.888, -2.836], [-6.152, 1.776, -2.836], [-1.538, 4.44, -2.836], [-3.076, 1.776, -2.836], [-6.152, 0.0, -2.205], [-3.076, 0.0, -2.205], [-4.614, 2.664, -2.205], [0.0, 0.0, -2.205], [-1.538, 2.664, -2.205], [-6.152, 0.0, -0.312], [-3.076, 0.0, -0.312], [-4.614, 2.664, -0.312], [0.0, 0.0, -0.312], [-1.538, 2.664, -0.312], [-7.69, -0.888, 0.312], [-4.614, -0.888, 0.312], [-6.152, 1.776, 0.312], [-1.538, 4.44, 0.312], [-3.076, 1.776, 0.312], [-7.69, -0.888, 2.199], [-4.614, -0.888, 2.199], [-6.152, 1.776, 2.199], [-1.538, 4.44, 2.199], [-3.076, 1.776, 2.199], [-1.538, 0.888, 2.83], [-6.152, -1.776, 2.83], [-7.69, 0.888, 2.83], [-3.076, 3.552, 2.83], [-4.614, 0.888, 2.83], [-1.538, 0.884, 4.726], [-6.153, -1.776, 4.722], [-7.692, 0.887, 4.726], [-3.077, 3.548, 4.726], [-4.611, 0.886, 4.726], [-7.69, -0.889, 5.346], [-4.615, -0.889, 5.346], [-6.152, 1.776, 5.344], [-1.542, 4.435, 5.35], [-3.072, 1.772, 5.349], [-6.152, 1.784, 7.226], [-4.614, -0.888, 7.233], [-7.688, -0.887, 7.234], [-1.549, 4.432, 7.248], [-3.064, 1.767, 7.248], [-6.15, 0.011, 7.86], [-7.694, 2.663, 7.858], [-4.608, 2.661, 7.857], [-3.088, -0.007, 7.877], [-1.525, 2.657, 7.877], [-6.151, 0.018, 9.732], [-4.601, 2.658, 9.739], [-0.012, 5.321, 9.74], [-3.1, -0.015, 9.807], [-1.513, 2.649, 9.807], [-6.151, 1.788, 10.447], [-4.682, -0.92, 10.425], [-7.62, -0.92, 10.425], [-1.544, 4.446, 10.388], [-3.069, 1.782, 10.387], [-1.09, 2.877, 12.645], [-3.518, 0.212, 12.643], [-6.149, 3.085, 12.899], [-6.149, 0.364, 13.78], [-3.572, 2.928, 13.769], [-1.034, 0.265, 13.768], [-6.147, 0.328, 16.529], [-3.582, 0.318, 16.416], [-6.148, 2.992, 16.4], [-1.023, 2.981, 16.418], [-3.584, 2.983, 16.568], [-1.021, 0.318, 16.57], [-6.147, 0.32, 19.304], [-3.584, 2.982, 19.33], [-1.021, 0.318, 19.331], [-1.022, 2.982, 19.179], [-6.147, 2.984, 19.165], [-3.583, 0.318, 19.176]]}}, {"contact_face": "(111)", "contact_strains_percent": [5.4, 5.4], "area_angstrom2": 57.4, "formula": "C63Sc19Se20Si63", "electron_barrier_eV": 0.95, "hole_barrier_eV": 2.19, "interface_energy_J_per_m2": 1.4, "rough_electron_barrier_at_the_opposite_face_eV": 1.94, "k_mesh": [4, 4, 1], "largest_force_eV_per_angstrom": 0.042, "relaxation_settled": true, "thickest_mixed_layer_angstrom": 0.0, "contact_atoms": 39, "contact_atoms_over_3.6_angstrom_from_the_semiconductors": 29, "structure_from_the_learned_potential": {"lattice_angstrom": [[-1.538, 7.991, 0.0], [-6.152, -5.327, 0.0], [1.946, -2.106, 38.405]], "species": ["Sc", "Sc", "Sc", "Sc", "Se", "Se", "Se", "Se", "Sc", "Sc", "Sc", "C", "C", "C", "C", "C", "C", "C", "Si", "Si", "Si", "Si", "Si", "Si", "Si", "C", "C", "C", "C", "C", "C", "C", "Si", "Si", "Si", "Si", "Si", "Si", "Si", "C", "C", "C", "C", "C", "C", "C", "Si", "Si", "Si", "Si", "Si", "Si", "Si", "C", "C", "C", "C", "C", "C", "C", "Si", "Si", "Si", "Si", "Si", "Si", "Si", "C", "C", "C", "C", "C", "C", "C", "Si", "Si", "Si", "Si", "Si", "Si", "Si", "C", "C", "C", "C", "C", "C", "C", "Si", "Si", "Si", "Si", "Si", "Si", "Si", "C", "C", "C", "C", "C", "C", "C", "Si", "Si", "Si", "Si", "Si", "Si", "Si", "C", "C", "C", "C", "C", "C", "C", "Si", "Si", "Si", "Si", "Si", "Si", "Si", "Si", "C", "C", "C", "C", "C", "C", "C", "Si", "Si", "Si", "Si", "Si", "Si", "Se", "Se", "Se", "Se", "Sc", "Sc", "Sc", "Sc", "Se", "Se", "Se", "Se", "Sc", "Sc", "Sc", "Sc", "Se", "Se", "Se", "Se", "Sc", "Sc", "Sc", "Sc", "Se", "Se", "Se", "Se"], "cartesian_positions_angstrom": [[-6.269, -0.051, -15.45], [-2.317, -1.335, -15.347], [-3.169, 2.538, -15.345], [-5.584, -4.02, -15.34], [-4.664, -1.724, -13.992], [-5.622, 2.14, -13.938], [-2.327, 4.745, -13.937], [-1.658, 0.831, -13.72], [-1.761, 6.418, -11.88], [-4.32, 0.993, -11.872], [-6.213, -2.049, -11.844], [-6.154, -0.002, -10.628], [-4.566, 2.614, -10.422], [-3.062, 5.394, -10.42], [-4.684, -2.683, -10.413], [-1.563, 7.947, -10.358], [-1.495, 2.664, -10.346], [-3.107, 0.038, -10.347], [-4.616, 4.439, -9.966], [-6.131, 1.812, -9.785], [-4.593, -0.929, -9.776], [-1.592, 4.441, -9.778], [-6.15, -3.632, -9.718], [-1.61, -0.857, -9.722], [-3.015, 1.816, -9.716], [-4.614, 4.437, -7.944], [-6.144, 1.756, -7.885], [-4.635, -0.889, -7.879], [-1.528, 4.454, -7.881], [-6.151, -3.567, -7.835], [-1.551, -0.885, -7.837], [-3.068, 1.781, -7.833], [-6.128, 3.55, -7.262], [-3.087, -1.799, -7.262], [-3.089, 3.57, -7.26], [-6.158, -1.783, -7.245], [-4.609, 0.883, -7.246], [-1.539, 6.221, -7.246], [-1.539, 0.885, -7.208], [-1.538, 0.887, -5.327], [-3.076, 3.56, -5.356], [-6.154, -1.777, -5.349], [-1.536, 6.217, -5.35], [-3.083, -1.781, -5.356], [-4.613, 0.885, -5.349], [-6.144, 3.547, -5.357], [-6.146, -3.555, -4.728], [-1.538, 4.441, -4.729], [-4.615, -0.89, -4.729], [-6.15, 1.775, -4.729], [-1.542, -0.893, -4.728], [-3.078, 1.78, -4.728], [-4.614, 4.438, -4.728], [-6.152, -3.552, -2.836], [-1.538, 4.44, -2.836], [-4.614, -0.888, -2.836], [-6.152, 1.776, -2.836], [-1.538, -0.888, -2.836], [-3.076, 1.776, -2.836], [-4.614, 4.44, -2.836], [-4.614, -2.664, -2.205], [-6.152, 0.0, -2.205], [-3.076, 0.0, -2.205], [-4.614, 2.664, -2.205], [0.0, 0.0, -2.205], [-1.538, 2.664, -2.205], [-3.076, 5.327, -2.205], [-4.614, -2.664, -0.312], [-6.152, 0.0, -0.312], [-3.076, 0.0, -0.312], [-4.614, 2.664, -0.312], [0.0, 0.0, -0.312], [-1.538, 2.664, -0.312], [-3.076, 5.327, -0.312], [-6.152, -3.552, 0.312], [-1.538, 4.44, 0.312], [-4.614, -0.888, 0.312], [-6.152, 1.776, 0.312], [-1.538, -0.888, 0.312], [-3.076, 1.776, 0.312], [-4.614, 4.44, 0.312], [-6.152, -3.552, 2.199], [-1.538, 4.44, 2.199], [-4.614, -0.888, 2.199], [-6.152, 1.776, 2.199], [-1.538, -0.888, 2.199], [-3.076, 1.776, 2.199], [-4.614, 4.44, 2.199], [-1.538, 0.888, 2.83], [-3.076, 3.552, 2.83], [-6.152, -1.776, 2.83], [-1.538, 6.215, 2.83], [-3.076, -1.776, 2.83], [-4.614, 0.888, 2.83], [-6.152, 3.552, 2.83], [-1.538, 0.89, 4.736], [-3.075, 3.55, 4.731], [-6.148, -1.774, 4.732], [-1.538, 6.217, 4.732], [-3.075, -1.775, 4.731], [-4.611, 0.89, 4.732], [-6.151, 3.554, 4.727], [-6.148, -3.55, 5.346], [-1.538, 4.439, 5.342], [-4.611, -0.884, 5.347], [-6.149, 1.78, 5.342], [-1.539, -0.888, 5.349], [-3.076, 1.776, 5.354], [-4.614, 4.439, 5.343], [-1.538, 4.436, 7.232], [-6.145, 1.785, 7.234], [-4.611, -0.881, 7.253], [-1.542, -0.89, 7.257], [-6.144, -3.55, 7.25], [-3.074, 1.777, 7.265], [-4.617, 4.441, 7.236], [-3.079, 5.307, 7.864], [-4.601, -2.658, 7.862], [-4.619, 2.678, 7.883], [-6.165, 0.013, 7.857], [-3.076, 0.003, 7.874], [-1.529, 2.67, 7.862], [-7.68, 2.656, 7.853], [-4.605, 4.472, 10.535], [-3.085, 5.292, 9.747], [-6.187, 0.03, 9.729], [-4.611, 2.698, 9.787], [-4.606, -2.643, 9.784], [-1.513, 2.659, 9.778], [-1.531, 7.972, 9.765], [-3.083, 0.003, 9.861], [-6.124, -3.575, 10.287], [-4.69, -0.85, 10.32], [-1.52, -0.944, 10.296], [-3.066, 1.821, 10.346], [-1.535, 4.444, 10.48], [-6.134, 1.781, 10.486], [-5.734, -3.765, 12.634], [-1.302, -1.367, 12.631], [-5.116, -0.504, 12.66], [-3.023, 2.095, 12.704], [-5.684, 2.091, 13.227], [-1.532, 4.264, 13.274], [-3.552, -2.457, 13.388], [-1.356, 0.631, 14.354], [-7.31, 1.415, 15.491], [-4.327, 3.998, 15.427], [-6.705, -2.503, 15.633], [-3.537, -0.035, 15.645], [-3.529, 6.247, 17.069], [-6.618, 3.65, 17.052], [-2.801, 2.248, 17.118], [-5.829, -0.36, 17.132], [-1.22, 0.497, 18.54], [-4.305, -2.162, 18.562], [-2.01, 4.496, 18.537], [-5.096, 1.858, 18.545], [-4.288, 4.035, 20.001], [-7.392, 1.389, 19.997], [-3.512, 0.099, 20.017], [-6.657, -2.609, 20.022], [-3.518, 6.268, 21.519], [-6.644, 3.594, 21.511], [-2.778, 2.281, 21.597], [-5.846, -0.356, 21.507]]}, "structure_relaxed_in_r2scan": {"lattice_angstrom": [[-1.538, 7.991, 0.0], [-6.152, -5.327, 0.0], [1.932, -1.997, 38.556]], "species": ["Sc", "Sc", "Sc", "Sc", "Se", "Se", "Se", "Se", "Sc", "Sc", "Sc", "C", "C", "C", "C", "C", "C", "C", "Si", "Si", "Si", "Si", "Si", "Si", "Si", "C", "C", "C", "C", "C", "C", "C", "Si", "Si", "Si", "Si", "Si", "Si", "Si", "C", "C", "C", "C", "C", "C", "C", "Si", "Si", "Si", "Si", "Si", "Si", "Si", "C", "C", "C", "C", "C", "C", "C", "Si", "Si", "Si", "Si", "Si", "Si", "Si", "C", "C", "C", "C", "C", "C", "C", "Si", "Si", "Si", "Si", "Si", "Si", "Si", "C", "C", "C", "C", "C", "C", "C", "Si", "Si", "Si", "Si", "Si", "Si", "Si", "C", "C", "C", "C", "C", "C", "C", "Si", "Si", "Si", "Si", "Si", "Si", "Si", "C", "C", "C", "C", "C", "C", "C", "Si", "Si", "Si", "Si", "Si", "Si", "Si", "Si", "C", "C", "C", "C", "C", "C", "C", "Si", "Si", "Si", "Si", "Si", "Si", "Se", "Se", "Se", "Se", "Sc", "Sc", "Sc", "Sc", "Se", "Se", "Se", "Se", "Sc", "Sc", "Sc", "Sc", "Se", "Se", "Se", "Se", "Sc", "Sc", "Sc", "Sc", "Se", "Se", "Se", "Se"], "cartesian_positions_angstrom": [[-6.339, -0.062, -15.466], [-2.378, -1.359, -15.382], [-3.252, 2.556, -15.341], [-5.609, -4.028, -15.389], [-4.731, -1.739, -14.04], [-5.667, 2.126, -13.96], [-2.397, 4.781, -13.97], [-1.722, 0.839, -13.836], [-1.726, 6.386, -11.849], [-4.337, 0.995, -11.856], [-6.185, -2.019, -11.81], [-6.145, 0.002, -10.601], [-4.567, 2.619, -10.42], [-3.05, 5.387, -10.416], [-4.668, -2.673, -10.41], [-1.552, 7.954, -10.366], [-1.495, 2.666, -10.356], [-3.095, 0.037, -10.358], [-4.607, 4.441, -9.949], [-6.126, 1.823, -9.771], [-4.575, -0.922, -9.764], [-1.589, 4.433, -9.764], [-6.144, -3.625, -9.718], [-1.597, -0.855, -9.724], [-3.012, 1.815, -9.716], [-4.61, 4.44, -7.947], [-6.142, 1.759, -7.88], [-4.63, -0.884, -7.876], [-1.523, 4.455, -7.876], [-6.148, -3.566, -7.838], [-1.547, -0.881, -7.841], [-3.063, 1.784, -7.836], [-6.127, 3.554, -7.262], [-3.082, -1.795, -7.263], [-3.086, 3.57, -7.261], [-6.153, -1.781, -7.243], [-4.605, 0.888, -7.242], [-1.538, 6.223, -7.244], [-1.536, 0.888, -7.212], [-1.537, 0.888, -5.327], [-3.075, 3.561, -5.354], [-6.153, -1.776, -5.346], [-1.535, 6.218, -5.346], [-3.082, -1.78, -5.355], [-4.612, 0.886, -5.345], [-6.142, 3.548, -5.355], [-6.146, -3.554, -4.728], [-1.538, 4.442, -4.729], [-4.614, -0.89, -4.729], [-6.149, 1.776, -4.728], [-1.541, -0.891, -4.728], [-3.075, 1.781, -4.728], [-4.612, 4.44, -4.729], [-6.152, -3.552, -2.836], [-1.538, 4.44, -2.836], [-4.614, -0.888, -2.836], [-6.152, 1.776, -2.836], [-1.538, -0.888, -2.836], [-3.076, 1.776, -2.836], [-4.614, 4.44, -2.836], [-4.614, -2.664, -2.205], [-6.152, 0.0, -2.205], [-3.076, 0.0, -2.205], [-4.614, 2.664, -2.205], [0.0, 0.0, -2.205], [-1.538, 2.664, -2.205], [-3.076, 5.327, -2.205], [-4.614, -2.664, -0.312], [-6.152, 0.0, -0.312], [-3.076, 0.0, -0.312], [-4.614, 2.664, -0.312], [0.0, 0.0, -0.312], [-1.538, 2.664, -0.312], [-3.076, 5.327, -0.312], [-6.152, -3.552, 0.312], [-1.538, 4.44, 0.312], [-4.614, -0.888, 0.312], [-6.152, 1.776, 0.312], [-1.538, -0.888, 0.312], [-3.076, 1.776, 0.312], [-4.614, 4.44, 0.312], [-6.152, -3.552, 2.199], [-1.538, 4.44, 2.199], [-4.614, -0.888, 2.199], [-6.152, 1.776, 2.199], [-1.538, -0.888, 2.199], [-3.076, 1.776, 2.199], [-4.614, 4.44, 2.199], [-1.538, 0.888, 2.83], [-3.076, 3.552, 2.83], [-6.152, -1.776, 2.83], [-1.538, 6.215, 2.83], [-3.076, -1.776, 2.83], [-4.614, 0.888, 2.83], [-6.152, 3.552, 2.83], [-1.533, 0.881, 4.729], [-3.071, 3.542, 4.728], [-6.142, -1.782, 4.729], [-1.533, 6.208, 4.729], [-3.069, -1.782, 4.726], [-4.607, 0.882, 4.727], [-6.146, 3.545, 4.722], [-6.143, -3.56, 5.342], [-1.531, 4.429, 5.342], [-4.602, -0.892, 5.346], [-6.145, 1.77, 5.34], [-1.534, -0.896, 5.346], [-3.07, 1.766, 5.349], [-4.609, 4.431, 5.342], [-1.523, 4.419, 7.227], [-6.14, 1.765, 7.225], [-4.594, -0.892, 7.245], [-1.531, -0.904, 7.246], [-6.137, -3.568, 7.238], [-3.066, 1.763, 7.252], [-4.605, 4.427, 7.23], [-3.059, 5.295, 7.859], [-4.596, -2.672, 7.851], [-4.612, 2.658, 7.873], [-6.147, -0.006, 7.858], [-3.058, -0.008, 7.878], [-1.522, 2.65, 7.862], [-7.672, 2.637, 7.85], [-4.592, 4.446, 10.471], [-3.043, 5.28, 9.735], [-6.144, -0.002, 9.725], [-4.606, 2.666, 9.763], [-4.607, -2.666, 9.755], [-1.513, 2.626, 9.777], [-1.515, 7.949, 9.754], [-3.053, -0.015, 9.871], [-6.12, -3.602, 10.271], [-4.654, -0.887, 10.332], [-1.487, -0.968, 10.315], [-3.078, 1.815, 10.36], [-1.488, 4.412, 10.479], [-6.121, 1.746, 10.489], [-5.796, -3.81, 12.625], [-1.163, -1.49, 12.675], [-4.822, -0.659, 12.671], [-3.244, 2.361, 12.739], [-6.028, 1.788, 13.263], [-1.226, 4.099, 13.216], [-3.299, -3.033, 13.158], [-1.486, 0.659, 14.372], [-7.453, 1.554, 15.654], [-4.403, 4.146, 15.666], [-6.799, -2.461, 15.707], [-3.639, 0.169, 15.786], [-3.618, 6.39, 17.172], [-6.672, 3.767, 17.175], [-2.912, 2.41, 17.239], [-5.932, -0.228, 17.205], [-1.302, 0.607, 18.648], [-4.397, -2.053, 18.674], [-2.09, 4.612, 18.639], [-5.19, 1.962, 18.661], [-4.35, 4.118, 20.105], [-7.458, 1.472, 20.107], [-3.619, 0.197, 20.114], [-6.764, -2.497, 20.149], [-3.597, 6.389, 21.635], [-6.73, 3.711, 21.629], [-2.848, 2.376, 21.709], [-5.919, -0.255, 21.627]]}}, {"contact_face": "(110)", "contact_strains_percent": [6.2, -2.4], "area_angstrom2": 65.5, "formula": "C72Sc21Se21Si72", "electron_barrier_eV": 1.37, "hole_barrier_eV": 1.77, "interface_energy_J_per_m2": 1.58, "rough_electron_barrier_at_the_opposite_face_eV": 1.15, "k_mesh": [6, 2, 1], "largest_force_eV_per_angstrom": 0.084, "relaxation_settled": true, "thickest_mixed_layer_angstrom": 0.0, "contact_atoms": 42, "contact_atoms_over_3.6_angstrom_from_the_semiconductors": 29, "structure_from_the_learned_potential": {"lattice_angstrom": [[0.0, 5.327, 0.0], [-12.303, 0.0, 0.0], [-2.039, 1.669, 37.469]], "species": ["Sc", "Sc", "Sc", "Se", "Se", "Se", "Se", "Se", "Se", "Sc", "Sc", "Sc", "Sc", "C", "C", "C", "C", "C", "C", "C", "C", "Si", "Si", "Si", "Si", "Si", "Si", "Si", "Si", "C", "C", "C", "C", "C", "C", "C", "C", "Si", "Si", "Si", "Si", "Si", "Si", "Si", "Si", "C", "C", "C", "C", "C", "C", "C", "C", "Si", "Si", "Si", "Si", "Si", "Si", "Si", "Si", "C", "C", "C", "C", "C", "C", "C", "C", "Si", "Si", "Si", "Si", "Si", "Si", "Si", "Si", "C", "C", "C", "C", "C", "C", "C", "C", "Si", "Si", "Si", "Si", "Si", "Si", "Si", "Si", "C", "C", "C", "C", "C", "C", "C", "C", "Si", "Si", "Si", "Si", "Si", "Si", "Si", "Si", "C", "C", "C", "C", "C", "C", "C", "C", "Si", "Si", "Si", "Si", "Si", "Si", "Si", "Si", "C", "C", "C", "C", "C", "C", "C", "C", "Si", "Si", "Si", "Si", "Si", "Si", "Si", "Si", "C", "C", "C", "C", "C", "C", "C", "C", "Si", "Si", "Si", "Si", "Si", "Si", "Si", "Si", "Sc", "Se", "Se", "Se", "Sc", "Sc", "Se", "Sc", "Se", "Sc", "Se", "Sc", "Sc", "Sc", "Se", "Se", "Se", "Sc", "Sc", "Sc", "Se", "Se", "Se", "Sc", "Sc", "Sc", "Se", "Se", "Se"], "cartesian_positions_angstrom": [[-4.928, 0.019, -15.348], [-8.92, 0.076, -15.322], [-0.67, 0.097, -15.249], [-8.923, 2.737, -15.239], [-4.834, 2.696, -15.218], [-0.734, 2.771, -15.11], [-2.876, 0.293, -13.518], [-6.949, -0.032, -13.493], [-10.86, 0.038, -13.457], [-8.861, 3.859, -11.988], [-12.183, 3.703, -11.908], [-3.126, 3.58, -11.843], [-5.024, 0.868, -11.905], [-10.744, 2.721, -10.538], [-1.539, 2.683, -10.525], [-4.607, 2.626, -10.453], [-7.705, 2.739, -10.422], [-12.31, 5.262, -10.388], [-9.175, 5.302, -10.377], [-3.162, 5.245, -10.371], [-6.125, 0.051, -10.275], [-12.282, 1.72, -9.895], [-9.215, 1.764, -9.878], [-3.047, 1.696, -9.79], [-6.23, 1.844, -9.731], [-10.718, 4.471, -9.732], [-1.543, 4.454, -9.728], [-7.64, 4.484, -9.697], [-4.678, 4.406, -9.673], [-12.3, 1.78, -7.955], [-9.234, 1.785, -7.924], [-3.069, 1.767, -7.9], [-1.548, 4.425, -7.861], [-10.762, 4.434, -7.861], [-6.155, 1.799, -7.849], [-7.686, 4.444, -7.821], [-4.619, 4.412, -7.814], [-10.761, 0.898, -7.273], [-12.296, 3.538, -7.261], [-1.522, 0.887, -7.261], [-7.707, 0.901, -7.238], [-4.619, 0.886, -7.24], [-9.226, 3.542, -7.242], [-3.074, 3.535, -7.225], [-6.165, 3.554, -7.187], [-12.303, 3.544, -5.364], [-1.532, 0.886, -5.366], [-9.229, 3.55, -5.348], [-10.767, 0.891, -5.368], [-6.153, 3.553, -5.316], [-7.695, 0.896, -5.346], [-3.073, 3.544, -5.343], [-4.61, 0.89, -5.351], [-10.766, 4.44, -4.734], [-12.3, 1.774, -4.729], [-7.697, 4.444, -4.72], [-9.233, 1.778, -4.724], [-4.611, 4.439, -4.718], [-6.154, 1.774, -4.718], [-1.532, 4.435, -4.73], [-3.071, 1.771, -4.723], [-10.765, 4.44, -2.836], [-12.303, 1.776, -2.836], [-7.69, 4.44, -2.836], [-9.227, 1.776, -2.836], [-4.614, 4.44, -2.836], [-6.152, 1.776, -2.836], [-1.538, 4.44, -2.836], [-3.076, 1.776, -2.836], [-9.227, 5.327, -2.205], [-10.765, 2.664, -2.205], [-6.152, 5.327, -2.205], [-7.69, 2.664, -2.205], [-3.076, 5.327, -2.205], [-4.614, 2.664, -2.205], [0.0, 0.0, -2.205], [-1.538, 2.664, -2.205], [-9.227, 5.327, -0.312], [-10.765, 2.664, -0.312], [-6.152, 5.327, -0.312], [-7.69, 2.664, -0.312], [-3.076, 5.327, -0.312], [-4.614, 2.664, -0.312], [0.0, 0.0, -0.312], [-1.538, 2.664, -0.312], [-10.765, 4.44, 0.312], [-12.303, 1.776, 0.312], [-7.69, 4.44, 0.312], [-9.227, 1.776, 0.312], [-4.614, 4.44, 0.312], [-6.152, 1.776, 0.312], [-1.538, 4.44, 0.312], [-3.076, 1.776, 0.312], [-10.765, 4.44, 2.199], [-12.303, 1.776, 2.199], [-7.69, 4.44, 2.199], [-9.227, 1.776, 2.199], [-4.614, 4.44, 2.199], [-6.152, 1.776, 2.199], [-1.538, 4.44, 2.199], [-3.076, 1.776, 2.199], [-12.303, 3.552, 2.83], [-1.538, 0.888, 2.83], [-9.227, 3.552, 2.83], [-10.765, 0.888, 2.83], [-6.152, 3.552, 2.83], [-7.69, 0.888, 2.83], [-3.076, 3.552, 2.83], [-4.614, 0.888, 2.83], [-12.298, 3.552, 4.731], [-1.532, 0.893, 4.723], [-9.227, 3.548, 4.739], [-10.76, 0.885, 4.738], [-6.156, 3.552, 4.73], [-7.693, 0.885, 4.737], [-3.075, 3.56, 4.722], [-4.616, 0.893, 4.722], [-10.763, 4.436, 5.357], [-12.297, 1.775, 5.348], [-7.691, 4.437, 5.36], [-9.226, 1.773, 5.363], [-4.617, 4.446, 5.338], [-6.155, 1.775, 5.348], [-1.535, 4.446, 5.337], [-3.074, 1.781, 5.329], [-3.072, 1.784, 7.211], [-4.618, 4.453, 7.223], [-1.534, 4.452, 7.225], [-6.155, 1.772, 7.243], [-12.294, 1.774, 7.251], [-7.694, 4.434, 7.265], [-10.766, 4.433, 7.265], [-9.226, 1.771, 7.281], [-4.609, 2.677, 7.829], [-1.54, 2.678, 7.83], [-3.079, 0.012, 7.846], [-12.306, 5.32, 7.876], [-6.152, 5.322, 7.886], [-7.675, 2.663, 7.889], [-10.768, 2.666, 7.888], [-9.23, 5.311, 7.899], [-4.608, 2.682, 9.698], [-1.529, 2.692, 9.713], [-3.079, 0.011, 9.725], [-6.159, 5.315, 9.788], [-0.006, 5.322, 9.79], [-7.66, 2.654, 9.825], [-9.243, 5.302, 9.812], [-10.771, 2.66, 9.845], [-9.207, 1.756, 10.312], [-0.042, 1.772, 10.315], [-3.069, 1.82, 10.33], [-6.085, 1.764, 10.355], [-4.602, 4.428, 10.418], [-1.574, 4.443, 10.422], [-7.679, 4.438, 10.528], [-10.791, 4.436, 10.542], [-3.317, 0.298, 12.474], [-5.511, 1.821, 12.62], [-0.507, 1.705, 12.679], [-9.101, 1.795, 12.753], [-9.019, 4.468, 12.959], [-0.4, 4.366, 12.984], [-2.592, 4.306, 14.671], [-7.031, 1.745, 14.695], [-6.979, 4.413, 14.769], [-10.986, 1.73, 14.771], [-10.908, 4.398, 14.915], [-0.741, 4.418, 16.638], [-4.739, 4.402, 16.472], [-8.892, 4.415, 16.73], [-8.958, 1.75, 16.643], [-0.725, 1.748, 16.579], [-4.876, 1.737, 16.477], [-2.819, 1.747, 18.391], [-6.828, 1.733, 18.452], [-11.035, 1.748, 18.464], [-11.004, 4.412, 18.539], [-2.803, 4.411, 18.481], [-6.784, 4.398, 18.478], [-4.81, 4.406, 20.416], [-8.887, 4.404, 20.371], [-0.75, 4.432, 20.416], [-0.773, 1.766, 20.312], [-4.796, 1.741, 20.329], [-8.937, 1.74, 20.265]]}, "structure_relaxed_in_r2scan": {"lattice_angstrom": [[0.0, 5.327, 0.0], [-12.303, 0.0, 0.0], [-2.02, 1.689, 37.505]], "species": ["Sc", "Sc", "Sc", "Se", "Se", "Se", "Se", "Se", "Se", "Sc", "Sc", "Sc", "Sc", "C", "C", "C", "C", "C", "C", "C", "C", "Si", "Si", "Si", "Si", "Si", "Si", "Si", "Si", "C", "C", "C", "C", "C", "C", "C", "C", "Si", "Si", "Si", "Si", "Si", "Si", "Si", "Si", "C", "C", "C", "C", "C", "C", "C", "C", "Si", "Si", "Si", "Si", "Si", "Si", "Si", "Si", "C", "C", "C", "C", "C", "C", "C", "C", "Si", "Si", "Si", "Si", "Si", "Si", "Si", "Si", "C", "C", "C", "C", "C", "C", "C", "C", "Si", "Si", "Si", "Si", "Si", "Si", "Si", "Si", "C", "C", "C", "C", "C", "C", "C", "C", "Si", "Si", "Si", "Si", "Si", "Si", "Si", "Si", "C", "C", "C", "C", "C", "C", "C", "C", "Si", "Si", "Si", "Si", "Si", "Si", "Si", "Si", "C", "C", "C", "C", "C", "C", "C", "C", "Si", "Si", "Si", "Si", "Si", "Si", "Si", "Si", "C", "C", "C", "C", "C", "C", "C", "C", "Si", "Si", "Si", "Si", "Si", "Si", "Si", "Si", "Sc", "Se", "Se", "Se", "Sc", "Sc", "Se", "Sc", "Se", "Sc", "Se", "Sc", "Sc", "Sc", "Se", "Se", "Se", "Sc", "Sc", "Sc", "Se", "Se", "Se", "Sc", "Sc", "Sc", "Se", "Se", "Se"], "cartesian_positions_angstrom": [[-4.917, 0.003, -15.372], [-8.913, 0.051, -15.322], [-0.736, 0.054, -15.234], [-8.947, 2.71, -15.245], [-4.864, 2.682, -15.232], [-0.76, 2.725, -15.148], [-2.901, 0.308, -13.508], [-6.966, -0.065, -13.489], [-10.884, -0.002, -13.476], [-8.882, 3.858, -12.007], [-12.182, 3.684, -11.903], [-3.114, 3.599, -11.828], [-5.073, 0.905, -11.95], [-10.737, 2.73, -10.535], [-1.536, 2.697, -10.517], [-4.608, 2.652, -10.472], [-7.693, 2.744, -10.428], [-12.305, 5.273, -10.377], [-9.178, 5.31, -10.375], [-3.14, 5.262, -10.358], [-6.115, 0.054, -10.278], [-12.276, 1.729, -9.888], [-9.204, 1.773, -9.874], [-3.055, 1.717, -9.793], [-6.225, 1.848, -9.737], [-10.715, 4.479, -9.73], [-1.531, 4.466, -9.719], [-7.64, 4.49, -9.706], [-4.665, 4.433, -9.677], [-12.298, 1.783, -7.949], [-9.232, 1.787, -7.922], [-3.067, 1.773, -7.9], [-1.546, 4.428, -7.853], [-10.759, 4.437, -7.857], [-6.152, 1.802, -7.852], [-7.679, 4.449, -7.828], [-4.617, 4.414, -7.817], [-10.758, 0.9, -7.272], [-12.294, 3.542, -7.257], [-1.522, 0.891, -7.262], [-7.704, 0.902, -7.242], [-4.617, 0.888, -7.245], [-9.222, 3.547, -7.244], [-3.074, 3.54, -7.223], [-6.161, 3.557, -7.192], [-12.302, 3.545, -5.359], [-1.532, 0.889, -5.363], [-9.227, 3.55, -5.348], [-10.767, 0.892, -5.366], [-6.152, 3.554, -5.318], [-7.693, 0.896, -5.347], [-3.072, 3.544, -5.339], [-4.61, 0.891, -5.351], [-10.764, 4.44, -4.732], [-12.299, 1.775, -4.727], [-7.695, 4.444, -4.719], [-9.231, 1.779, -4.723], [-4.611, 4.44, -4.718], [-6.153, 1.777, -4.717], [-1.532, 4.436, -4.728], [-3.071, 1.772, -4.721], [-10.765, 4.44, -2.836], [-12.303, 1.776, -2.836], [-7.69, 4.44, -2.836], [-9.227, 1.776, -2.836], [-4.614, 4.44, -2.836], [-6.152, 1.776, -2.836], [-1.538, 4.44, -2.836], [-3.076, 1.776, -2.836], [-9.227, 5.327, -2.205], [-10.765, 2.664, -2.205], [-6.152, 5.327, -2.205], [-7.69, 2.664, -2.205], [-3.076, 5.327, -2.205], [-4.614, 2.664, -2.205], [0.0, 0.0, -2.205], [-1.538, 2.664, -2.205], [-9.227, 5.327, -0.312], [-10.765, 2.664, -0.312], [-6.152, 5.327, -0.312], [-7.69, 2.664, -0.312], [-3.076, 5.327, -0.312], [-4.614, 2.664, -0.312], [0.0, 0.0, -0.312], [-1.538, 2.664, -0.312], [-10.765, 4.44, 0.312], [-12.303, 1.776, 0.312], [-7.69, 4.44, 0.312], [-9.227, 1.776, 0.312], [-4.614, 4.44, 0.312], [-6.152, 1.776, 0.312], [-1.538, 4.44, 0.312], [-3.076, 1.776, 0.312], [-10.765, 4.44, 2.199], [-12.303, 1.776, 2.199], [-7.69, 4.44, 2.199], [-9.227, 1.776, 2.199], [-4.614, 4.44, 2.199], [-6.152, 1.776, 2.199], [-1.538, 4.44, 2.199], [-3.076, 1.776, 2.199], [-12.303, 3.552, 2.83], [-1.538, 0.888, 2.83], [-9.227, 3.552, 2.83], [-10.765, 0.888, 2.83], [-6.152, 3.552, 2.83], [-7.69, 0.888, 2.83], [-3.076, 3.552, 2.83], [-4.614, 0.888, 2.83], [-12.302, 3.551, 4.724], [-1.535, 0.892, 4.718], [-9.228, 3.549, 4.73], [-10.762, 0.884, 4.73], [-6.155, 3.553, 4.725], [-7.693, 0.885, 4.729], [-3.077, 3.558, 4.718], [-4.616, 0.893, 4.716], [-10.765, 4.434, 5.353], [-12.3, 1.775, 5.346], [-7.691, 4.437, 5.358], [-9.226, 1.775, 5.358], [-4.617, 4.448, 5.344], [-6.154, 1.775, 5.348], [-1.538, 4.445, 5.341], [-3.076, 1.78, 5.335], [-3.075, 1.784, 7.21], [-4.618, 4.453, 7.224], [-1.538, 4.449, 7.224], [-6.153, 1.773, 7.236], [-12.299, 1.774, 7.24], [-7.694, 4.434, 7.256], [-10.767, 4.431, 7.252], [-9.226, 1.774, 7.263], [-4.609, 2.678, 7.837], [-1.544, 2.675, 7.838], [-3.078, 0.012, 7.861], [-12.306, 5.32, 7.872], [-6.154, 5.323, 7.89], [-7.675, 2.662, 7.883], [-10.769, 2.662, 7.88], [-9.233, 5.314, 7.888], [-4.61, 2.68, 9.702], [-1.528, 2.684, 9.717], [-3.074, 0.014, 9.737], [-6.164, 5.315, 9.794], [-0.001, 5.323, 9.777], [-7.667, 2.652, 9.816], [-9.248, 5.312, 9.788], [-10.769, 2.656, 9.832], [-9.21, 1.751, 10.286], [-0.039, 1.765, 10.294], [-3.071, 1.826, 10.36], [-6.091, 1.761, 10.331], [-4.609, 4.424, 10.452], [-1.56, 4.438, 10.433], [-7.7, 4.441, 10.539], [-10.784, 4.442, 10.539], [-3.322, 0.286, 12.436], [-5.478, 1.825, 12.617], [-0.551, 1.691, 12.685], [-9.075, 1.784, 12.776], [-8.999, 4.456, 12.973], [-0.414, 4.354, 12.998], [-2.606, 4.322, 14.67], [-6.95, 1.729, 14.673], [-6.99, 4.395, 14.801], [-11.021, 1.723, 14.726], [-10.905, 4.39, 14.875], [-0.706, 4.409, 16.595], [-4.685, 4.397, 16.399], [-8.984, 4.402, 16.724], [-8.939, 1.738, 16.648], [-0.699, 1.74, 16.626], [-4.88, 1.73, 16.535], [-2.829, 1.734, 18.385], [-6.845, 1.725, 18.576], [-10.99, 1.75, 18.549], [-11.026, 4.411, 18.561], [-2.8, 4.4, 18.477], [-6.806, 4.39, 18.47], [-4.823, 4.393, 20.458], [-8.92, 4.398, 20.396], [-0.744, 4.417, 20.452], [-0.782, 1.754, 20.346], [-4.773, 1.728, 20.353], [-8.938, 1.733, 20.328]]}}], "notes_on_the_results": {"notes": ["the search could add or remove atoms at the chemical potentials given, as if from a reservoir, and the interface energy includes what that gained; had the two crystals been their only source, with pure elements left over, the same cells would give 1.40 J/m², or less if those elements reacted in turn"]}, "run_times": ["structure search with the learned potential PET-MAD, 4 runs (120 to 222 atoms): 806 to 992 s each on 16 vCPUs (AMD EPYC).", "r²SCAN relaxation in our DFT code, 4 runs (120 to 222 atoms): 176 to 1,052 s each on 16 vCPUs (AMD EPYC).", "r²SCAN single point in our DFT code (222 atoms): 1,210 s on 16 vCPUs (AMD EPYC).", "r²SCAN single point in our DFT code, 3 runs (120 to 186 atoms): 142 to 340 s each on 16 vCPUs (AMD EPYC, Intel Xeon)."]}